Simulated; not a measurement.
{"formula": "Rb2KTaSe4", "space_group": "I-42m", "property": "band gap", "method": {"name": "HSE06, without phonons or spin–orbit coupling, but for the values that name the coupling", "program": "dft", "known_error": "In our tests on 150 semiconductors to which it gave 1 to 4 eV, HSE06 missed the measured gap by 0.3 eV on average, and was up to about 1 eV too narrow in ionic ones."}, "notes": ["The change that spin–orbit coupling makes to the gap is from HSE06 made self-consistent with it.", "In our tests on 16 gaps under 4 eV, HSE06 with the coupling was 0.2 eV narrower than measured on average, and it can be 1 eV narrower in an ionic crystal.", "Coordinates of k are in the reciprocal axes of the conventional cell."], "values": {"band_gap_eV": 2.88, "gap_type": "direct", "valence_top_at": "zone-boundary point k = (1, 0, 0)", "conduction_bottom_at": "zone-boundary point k = (1, 0, 0)", "least_direct_gap_eV": 2.88, "band_gap_with_spin_orbit_eV": 2.8, "least_direct_gap_with_spin_orbit_eV": 2.8}, "structure": {"cell": {"a": 8.242, "c": 7.935}, "sites": [["Rb", "4c", 0, 0.5, 0], ["K", "2a", 0, 0, 0], ["Ta", "2b", 0, 0, 0.5], ["Se", "8i", 0.1682, 0.1682, 0.3234]], "relaxed_in": "r²SCAN+rVV10", "starting_structure": "a calculated one from the Open Quantum Materials Database"}, "ground_state": {"method": "r²SCAN+rVV10", "program": "dft", "energy_above_hull_meV_per_atom": 37, "band_gap_eV": 2.34, "band_gap_with_spin_orbit_eV": 2.27, "magnetic_order": "none"}, "run_times": {"this_property": ["HSE06 single point (8 atoms, 32 k-points): 23 s on 16 vCPUs (Intel Xeon).", "HSE06 single point with band energies (8 atoms, 3×3×3 k-mesh, bands at 1 k-point): 11 s on 16 vCPUs (Intel Xeon).", "HSE06+SOC single point with band energies (8 atoms, 3×3×3 k-mesh, bands at 1 k-point): 83 s on 16 vCPUs (Intel Xeon).", "Together these used 31 vCPU-minutes."]}}